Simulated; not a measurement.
{"formula": "BaPtSnGe2", "space_group": "I4mm", "property": "relaxed structure and formation energy", "method": {"name": "r²SCAN", "program": "dft", "known_error": "On alloys and other crystals with few anions or none in our tests, it missed measured formation enthalpies by 0.05 eV per atom and volumes by 1.5% on average. Its competing phases and elements may have used any of our builds. Put on one zero, their energies agreed within 0.13 meV per atom in nine of ten, but about one magnetic run in fifty ended in another state."}, "notes": ["A learned potential took the relaxation's first steps, and DFT finished it. No distortion of lower symmetry was looked for, except any that an order of spins or orbitals brings, so the crystal may be unstable against one.", "The values with spin–orbit coupling rest on a further run, with no atom moved. All the others leave it out.", "The hull is built from a list of measured and predicted phases of these elements, in the same method. Most of those were relaxed by a learned potential and then loosely by DFT, which in a few left the potential's cell as it was.", "In our tests the cohesive energies of 22 transition metals missed by 0.4 eV per atom on average, and a compound carries its elements' errors in proportion.", "The states at the Fermi level are averaged over about 0.1 eV.", "The formation energy is relative to bcc Ba, fcc Pt, grey Sn and diamond Ge.", "Our list of phases has no other structure of this formula, so none was compared.", "r²SCAN puts grey tin, the reference for Sn, about 0.1 eV per atom too far below white tin, the metal (against the real difference in Mehl et al., arXiv:2010.07168). So a metal's formation energy can be about 0.1 eV too high for each Sn atom, as our fit to measured intermetallics also finds, with a wide scatter. That changes its energy above the hull only where elemental Sn is a competing phase."], "structure": {"cell": {"a": 4.726, "c": 10.525}, "sites": [["Ba", "2a", 0, 0, 0], ["Pt", "2a", 0, 0, 0.3452], ["Sn", "2a", 0, 0, 0.603], ["Ge", "4b", 0, 0.5, 0.2542]], "relaxed_in": "r²SCAN", "before_relaxation": {"source": "a calculated one from the Open Quantum Materials Database", "space_group": "I4mm", "cell": {"a": 4.759, "c": 10.637}, "sites": [["Ba", "2a", 0, 0, 0], ["Pt", "2a", 0, 0, 0.3464], ["Sn", "2a", 0, 0, 0.6025], ["Ge", "4b", 0, 0.5, 0.2546]]}}, "values": {"formation_energy_eV_per_atom": -0.675, "energy_above_hull_meV_per_atom": 20, "cohesive_energy_eV_per_atom": 4.42, "band_gap_eV": 0.0, "states_at_fermi_level_per_eV_per_atom": 0.34, "unenhanced_sommerfeld_coefficient_mJ_per_K2_per_mol_of_atoms": 0.81, "density_g_per_cm3": 8.42, "volume_Å3_per_atom": 23.51, "magnetic_order": "none", "formation_energy_with_spin_orbit_eV_per_atom": -0.667, "band_gap_with_spin_orbit_eV": 0.0, "states_at_fermi_level_with_spin_orbit_per_eV_per_atom": 0.34, "dimensions_of_bonding": 3, "is_polar": true, "nearest_neighbours_Å": {"Pt–Ge": 2.55, "Pt–Sn": 2.71, "Ba–Ge": 3.5}, "neighbours": {"Ba": "8 Ge (4 at 3.50 and 4 at 3.57 Å), 4 Sn at 3.51 Å and 5 Pt (1 at 3.63 and 4 at 3.72 Å) [1 more Sn at 4.18 Å]", "Pt": "4 Ge at 2.55 Å, 1 Sn at 2.71 Å and 5 Ba (1 at 3.63 and 4 at 3.72 Å)", "Sn": "1 Pt at 2.71 Å, 4 Ge at 2.85 Å and 4 Ba at 3.51 Å [1 more Ba at 4.18 Å]", "Ge": "2 Pt at 2.55 Å (136° apart), 2 Sn at 2.85 Å, 4 Ge at 3.34 Å and 4 Ba (2 at 3.50 and 2 at 3.57 Å)"}, "lowest_mixture_of_other_formulas": [{"formula": "BaPtGe3", "space_group": "I4mm", "share_of_atoms": 0.5, "formation_energy_eV_per_atom": -0.676, "structure_is_from": "the Materials Project"}, {"formula": "BaPtSn2Ge", "space_group": "I4mm", "share_of_atoms": 0.5, "formation_energy_eV_per_atom": -0.714, "structure_is_from": "OQMD"}], "energy_above_that_mixture_meV_per_atom": 20}, "notes_on_the_results": {"notes": ["No moments survive from a start with parallel spins."]}, "run_times": {"relaxation_and_ground_state": ["The learned potential PET-MAD, first guess at the structure, which DFT may not use (5 atoms): 19 s on 4 vCPUs (AMD EPYC).", "r²SCAN single point, 4 runs (5 atoms): from 8 s (75 k-points, spin-polarised) to 14 s (864 k-points) on 4 vCPUs (AMD EPYC), summing to 42 s.", "r²SCAN relaxation (5 atoms, 400 k-points, 5 steps): 23 s on 4 vCPUs (AMD EPYC).", "r²SCAN relaxation (5 atoms, 864 k-points, 5 steps): 12 s on 16 vCPUs (AMD EPYC).", "r²SCAN single point with band energies (5 atoms, 400 k-points, bands at 199 k-points): 31 s on 4 vCPUs (AMD EPYC).", "r²SCAN single point with density of states (5 atoms, 147 k-points, 1,176-point k-mesh for the density of states): 18 s on 4 vCPUs (AMD EPYC).", "r²SCAN+SOC single point with density of states (5 atoms, 147 k-points, 1,176-point k-mesh for the density of states): 16 s on 16 vCPUs (AMD EPYC).", "Together these used 16 vCPU-minutes."]}}